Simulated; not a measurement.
{"formula": "GaSiS3", "space_group": "P-31m", "property": "large polarons", "method": {"name": "r²SCAN+rVV10, by Fröhlich's model and Feynman's solution of it, from the band masses, the Born charges and the vibrations at Γ, with the response to a field in r²SCAN", "program": "dft", "known_error": "In our tests on six simple semiconductors and halides, the electrons' coupling lay within 20% of the value that follows from measurements in five (listed by Devreese, arXiv:cond-mat/0004497) and was half of it in CuCl (whose measured phonon we took from memory), and holes, edges of d or f bands and compounds of Pb, Bi or Po weren't tested."}, "notes": ["Masses are in electron masses, at the polar phonons' energy from each band edge, and α is the Fröhlich coupling. The model leaves out short-range forces, which can trap a carrier whatever its α.", "Here k is in the reciprocal vectors of the cell that is given.", "The remaining notes are on the crystal's structure and ground state.", "The gap in r²SCAN+rVV10 is typically 20 to 30% too narrow, by our tests."], "values": {"electron_frohlich_coupling": null, "electron_polaron_binding_meV": null, "electron_polaron_mass_m_e": null, "hole_frohlich_coupling": 1.84, "hole_polaron_binding_meV": 63, "hole_polaron_mass_m_e": 2.2, "mean_longitudinal_polar_phonon_meV": 33}, "structure": {"cell": {"a": 5.981, "c": 6.436}, "sites": [["Ga", "2c", "1/3", "2/3", 0], ["Si", "2e", 0, 0, 0.173], ["S", "6k", 0.3483, 0, 0.2448]], "relaxed_in": "r²SCAN+rVV10", "starting_structure": "a guess, made by putting other elements into a structure that a learned potential had relaxed, and scaling its cell"}, "ground_state": {"method": "r²SCAN+rVV10", "program": "dft", "energy_above_hull_meV_per_atom": 107, "magnetic_order": "none"}, "notes_on_the_results": {"notes": ["ε∞ is 6.88 and ε₀ is 14.0, and 1/ε∞ − 1/ε₀, as a mean over directions, is 0.0691. The longitudinal polar modes that screen most lie between 21 and 69 meV. One mean stands for them only roughly.", "Electrons, at a point near k = (0.62, −0.25, 0.32): the conductivity mass is 0.52, and α uses ⟨√m⟩² = 0.53. Summed over the polar modes, α is 1.04, and with a mean phonon of 33 meV the length √(ħ/2mω) is 14.7 Å. The polaron is bound by 34.8 meV, and its mass is 0.63. None of these numbers for the electrons counts as a value, since in r²SCAN+rVV10 another valley at Γ, or a flat stretch of the band, lies within 0.05 eV of their edge, and the model leaves that out.", "Holes, at a point near k = (0.29, 0.24, 0.14): the conductivity mass is 1.3, and α uses ⟨√m⟩² = 1.6. Summed over the polar modes, α is 1.84, and with a mean phonon of 33 meV the length √(ħ/2mω) is 8.3 Å. The polaron is bound by 63.1 meV, and its mass is 2.2. With the band's anisotropy, the coupling is taken to add to the polaron's mass as α = 2.38 would in a round band. By direction and band, the masses run from about 0.67 to 5.7 or more, so one mass stands for them only roughly."]}, "run_times": {"this_property": ["r²SCAN+rVV10 finite-difference Γ-point phonons with their ground state (10 atoms, 81 k-points): 42 s on 16 vCPUs (Intel Xeon).", "r²SCAN DFPT permittivity and Born charges with their ground state (10 atoms, 81 k-points, further k-points of its own for the field's response): 11 s on 16 vCPUs (AMD EPYC).", "r²SCAN+rVV10 single point with band energies, 2 runs (10 atoms, 4×4×4 k-mesh, bands at 393 k-points): 5 to 18 s each on 16 vCPUs.", "r²SCAN+rVV10 single point with band energies, 4 runs (10 atoms, 4×4×4 k-mesh): from 6 s (bands at 3 k-points) to 9 s (bands at 1 k-point) on 4 vCPUs (Intel Xeon), summing to 29 s.", "Together these used 22 vCPU-minutes."]}}